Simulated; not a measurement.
{"formula": "Mn2O(BO3)", "space_group": "P2_1/c", "property": "electronic permittivity and Born charges", "method": {"name": "HSE06 perturbation theory, with the ions held, on the structure from r²SCAN+U (U = 1.7 eV on Mn), in its magnetic order", "program": "dft", "known_error": "In our tests of HSE06 on 15 magnetic insulators, beside four in which it gave no value or didn't finish, the electronic permittivity was typically 6% from the measured one, and no crystal's mean error was much over 10%, except in two compounds of Eu, whose values were 20 and 51% too high."}, "notes": ["The indices and the reflectance, at normal incidence, hold well below the gap and above the vibrations, and the polarisability is by Clausius and Mossotti's relation. A single permittivity is a mean over directions, and the single index and the reflectance follow from the mean electronic permittivity. The principal indices are listed lowest first, and the birefringence is their spread.", "Tensors have x along a and y in the plane of a and b, and a Born tensor is that of the atom at its site's listed position, with a row for each direction of the field. An element's sites are numbered in the structure's order.", "The structure's stability wasn't tested in HSE06.", "The remaining notes are on the crystal's structure and ground state.", "In our tests on oxides, the gap in r²SCAN with a U missed measured ones by 0.5 eV on average, and was about as often too wide as too narrow.", "r²SCAN+U can choose the wrong magnetic order, or give one to a crystal that really has none."], "caution": "Some of these results are doubtful; see the notes after them.", "values": {"electronic_permittivity": 4.07, "refractive_index": 2.02, "principal_refractive_indices": [1.909, 2.039, 2.099], "birefringence": 0.19, "reflectance_below_the_gap": 0.114, "electronic_polarisability_Å3_per_formula_unit": 8.71, "electronic_permittivity_tensor": [[3.65, 0, -0.09], [0, 4.16, 0], [-0.09, 0, 4.39]], "born_charges_e": [{"site": "Mn1", "mean": 2.51, "tensor": [[2.45, 0.11, -0.01], [0.03, 2.64, 0.16], [0.09, 0.48, 2.45]]}, {"site": "Mn2", "mean": 2.94, "tensor": [[3.18, 0.26, -0.05], [0.51, 3.15, 0.41], [-0.09, 0.51, 2.5]]}, {"site": "B", "mean": 2.29, "tensor": [[0.69, 0.55, -0.27], [0.35, 2.89, -0.74], [-0.08, -0.04, 3.3]]}, {"site": "O1", "mean": -1.77, "tensor": [[-1.91, -0.11, 0.04], [-0.26, -1.85, -0.08], [0.03, -0.01, -1.54]]}, {"site": "O2", "mean": -2.04, "tensor": [[-1.63, -0.37, 0.28], [-0.4, -2.2, 1.09], [0.06, 0.47, -2.29]]}, {"site": "O3", "mean": -1.99, "tensor": [[-1.59, -0.43, 0.06], [-0.24, -2.75, 0.23], [-0.01, 0.08, -1.62]]}, {"site": "O4", "mean": -1.95, "tensor": [[-1.2, 0.15, -0.07], [0.12, -1.87, -0.2], [-0.01, -0.2, -2.79]]}]}, "structure": {"cell": {"a": 3.262, "b": 9.521, "c": 9.802, "beta": 108.5}, "sites": [["Mn", "4e", 0.1038, 0.0975, 0.3256], ["Mn", "4e", 0.28, 0.616, 0.5601], ["B", "4e", 0.44, 0.1713, 0.6354], ["O", "4e", 0.1053, 0.5115, 0.3869], ["O", "4e", 0.3673, 0.2458, 0.5082], ["O", "4e", 0.3549, 0.0322, 0.6287], ["O", "4e", 0.408, 0.7389, 0.7324]], "relaxed_in": "r²SCAN+U (U = 1.7 eV on Mn)", "starting_structure": "a calculated one from the Materials Project"}, "ground_state": {"method": "r²SCAN+U", "program": "dft", "energy_above_hull_meV_per_atom": 0, "magnetic_order": "antiferromagnetic"}, "notes_on_the_results": {"notes": ["Where the gap without exact exchange is narrow or closed, as it is here, HSE06's electronic permittivity can be far off."]}, "run_times": {"this_property": ["HSE06 single point (28 atoms, 32 k-points, spin-polarised): 6.5 min on 16 vCPUs (AMD EPYC).", "HSE06 DFPT permittivity and Born charges with their ground state (28 atoms, 32 k-points, spin-polarised): 48 min on 32 vCPUs (AMD EPYC).", "Together these used 27 vCPU-hours."]}}